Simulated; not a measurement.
{"series": "A radical breaks one of a surface atom's bonds (the etchant: H; the surface: Ge(100)-(2×1), with one Cl on each dimer atom; the site: 1; the atom's end groups at first: Cl; the atom that the radical attacks: the reacting one; the kind of bond: one to the solid; the earlier steps' gas: Cl₂)", "what_changes": "the number of earlier steps on that atom, and where an atom has unlike bonds the one that breaks", "about": "These values are gathered from the members' own records, and the series may have further members that aren't given here. A pair of members is compared in the methods that have both. The methods disagree on it if two put it in opposite orders, each by more than any stated margin, and it's otherwise too close to tell if one is within that margin. Signs are counted likewise. A percentage is null where the mean size is within the margin. Agreement between methods doesn't show that they're right.", "quantities": [{"quantity": "the largest rise on the whole way from the reactants to the products, any desorption included, in eV", "methods_and_checks": [{"for": ["0, (*Ge)₂(*GeCl)GeCl, bond to *Ge (a back bond)", "0, (*Ge)₂(*GeCl)GeCl, bond to *GeCl (a dimer bond)", "2, (*Ge)GeCl₃, bond to *Ge (a back bond)"], "about": "Plane-wave PAW DFT on slabs in the DFT code, with no zero-point terms. A learned potential proposed the structures, r²SCAN+rVV10 converged them, and any other method is a single point on those. For five abstractions of H from silanes and germane by H or Br atoms in the gas, whose measured activation energies are 0.03 to 0.22 eV, r²SCAN+rVV10 and HSE06-D3(BJ) gave no barrier, and CCSD(T) on r²SCAN+rVV10's paths was 67% too low, so all missed our mark. The highest step of one atom's removal didn't predict the measured activation energies of eight whole etches of Si and SiO₂, and missed our mark. Three of those, all by halogens or their atoms, had a stage for which no path to a stable product was found, and the other five were off by 0.8 eV on average (about 80%). RPBE has no dispersion term, so can put a state that dispersion binds, as it does a large adsorbed molecule, far too high. The methods' agreement is therefore also counted without it. A value “on a cluster” is a hybrid's on the slab, corrected to the named method on a cluster that is cut from it, and so isn't independent of that hybrid's."}, {"for": ["1, (*Ge)₂GeCl₂, bond to *Ge (a back bond)"], "about": "Plane-wave PAW DFT on slabs in the DFT code, with no zero-point terms. A learned potential proposed the structures, r²SCAN+rVV10 converged them, and any other method is a single point on those. For five abstractions of H from silanes and germane by H or Br atoms in the gas, whose measured activation energies are 0.03 to 0.22 eV, r²SCAN+rVV10 and HSE06-D3(BJ) gave no barrier, and CCSD(T) on r²SCAN+rVV10's paths was 67% too low, so all missed our mark. The highest step of one atom's removal didn't predict the measured activation energies of eight whole etches of Si and SiO₂, and missed our mark. Three of those, all by halogens or their atoms, had a stage for which no path to a stable product was found, and the other five were off by 0.8 eV on average (about 80%). RPBE has no dispersion term, so can put a state that dispersion binds, as it does a large adsorbed molecule, far too high. The methods' agreement is therefore also counted without it."}], "members": [{"member": "0, (*Ge)₂(*GeCl)GeCl, bond to *Ge (a back bond)", "note": "No saddle was found. Its own record lists a doubt. A search for the etchant's first reaction there has a record of its own. Its path was found by leading the etchant in along one line, and a free one may react elsewhere first.", "r²SCAN+rVV10": 0.0}, {"member": "0, (*Ge)₂(*GeCl)GeCl, bond to *GeCl (a dimer bond)", "note": "A path with no barrier was found. The rise from the adsorbed complex is unknown. Its path was found by leading the etchant in along one line, and a free one may react elsewhere first."}, {"member": "1, (*Ge)₂GeCl₂, bond to *Ge (a back bond)", "note": "No saddle was found. Its own record lists a doubt. A search for the etchant's first reaction there has a record of its own. Its layer is crowded, and the value includes that strain or its relief. Its path was found by leading the etchant in along one line, and a free one may react elsewhere first.", "r²SCAN+rVV10": 0.0}, {"member": "2, (*Ge)GeCl₃, bond to *Ge (a back bond)", "note": "Its own record lists a doubt. Earlier steps left its group in a pit, and the value includes the relief of any strain there. Its layer is crowded, and the value includes that strain or its relief.", "r²SCAN+rVV10": 0.32, "HSE06-D3(BJ)": 0.41, "rev-vdW-DF2": 0.31, "RPBE": 0.41}]}, {"quantity": "the reaction energy, in eV", "methods_and_checks": [{"for": ["0, (*Ge)₂(*GeCl)GeCl, bond to *Ge (a back bond)", "0, (*Ge)₂(*GeCl)GeCl, bond to *GeCl (a dimer bond)", "2, (*Ge)GeCl₃, bond to *Ge (a back bond)"], "about": "Plane-wave PAW DFT on slabs in the DFT code, with no zero-point terms. A learned potential proposed the structures, r²SCAN+rVV10 converged them, and any other method is a single point on those. For five abstractions of H from silanes and germane by H or Br atoms in the gas, whose measured activation energies are 0.03 to 0.22 eV, r²SCAN+rVV10 and HSE06-D3(BJ) gave no barrier, and CCSD(T) on r²SCAN+rVV10's paths was 67% too low, so all missed our mark. The highest step of one atom's removal didn't predict the measured activation energies of eight whole etches of Si and SiO₂, and missed our mark. Three of those, all by halogens or their atoms, had a stage for which no path to a stable product was found, and the other five were off by 0.8 eV on average (about 80%). RPBE has no dispersion term, so can put a state that dispersion binds, as it does a large adsorbed molecule, far too high. The methods' agreement is therefore also counted without it. A value “on a cluster” is a hybrid's on the slab, corrected to the named method on a cluster that is cut from it, and so isn't independent of that hybrid's."}, {"for": ["1, (*Ge)₂GeCl₂, bond to *Ge (a back bond)"], "about": "Plane-wave PAW DFT on slabs in the DFT code, with no zero-point terms. A learned potential proposed the structures, r²SCAN+rVV10 converged them, and any other method is a single point on those. For five abstractions of H from silanes and germane by H or Br atoms in the gas, whose measured activation energies are 0.03 to 0.22 eV, r²SCAN+rVV10 and HSE06-D3(BJ) gave no barrier, and CCSD(T) on r²SCAN+rVV10's paths was 67% too low, so all missed our mark. The highest step of one atom's removal didn't predict the measured activation energies of eight whole etches of Si and SiO₂, and missed our mark. Three of those, all by halogens or their atoms, had a stage for which no path to a stable product was found, and the other five were off by 0.8 eV on average (about 80%). RPBE has no dispersion term, so can put a state that dispersion binds, as it does a large adsorbed molecule, far too high. The methods' agreement is therefore also counted without it."}], "members": [{"member": "0, (*Ge)₂(*GeCl)GeCl, bond to *Ge (a back bond)", "note": "Its own record lists a doubt. A search for the etchant's first reaction there has a record of its own.", "r²SCAN+rVV10": -1.02, "HSE06-D3(BJ)": -0.9, "RPBE": -0.8, "ωB97M-V on a cluster": -1.01}, {"member": "0, (*Ge)₂(*GeCl)GeCl, bond to *GeCl (a dimer bond)", "note": "Its own record lists a doubt.", "r²SCAN+rVV10": -1.46, "HSE06-D3(BJ)": -1.36, "rev-vdW-DF2": -1.56, "RPBE": -1.15, "ωB97M-V on a cluster": -1.5}, {"member": "1, (*Ge)₂GeCl₂, bond to *Ge (a back bond)", "note": "Its own record lists a doubt. A search for the etchant's first reaction there has a record of its own. Its layer is crowded, and the value includes that strain or its relief. It's to the lowest product found. The path's own is -1.97 eV in r²SCAN+rVV10.", "r²SCAN+rVV10": -2.04, "HSE06-D3(BJ)": -1.94, "rev-vdW-DF2": -2.07, "RPBE": -1.99}, {"member": "2, (*Ge)GeCl₃, bond to *Ge (a back bond)", "note": "Its own record lists a doubt. Earlier steps left its group in a pit, and the value includes the relief of any strain there. Its layer is crowded, and the value includes that strain or its relief.", "r²SCAN+rVV10": -2.79, "HSE06-D3(BJ)": -2.65, "rev-vdW-DF2": -2.86, "RPBE": -4.51}]}, {"quantity": "the adsorption energy, in eV", "methods_and_checks": ["Plane-wave PAW DFT on slabs in the DFT code, with no zero-point terms. A learned potential proposed the structures, r²SCAN+rVV10 converged them, and any other method is a single point on those. For five abstractions of H from silanes and germane by H or Br atoms in the gas, whose measured activation energies are 0.03 to 0.22 eV, r²SCAN+rVV10 and HSE06-D3(BJ) gave no barrier, and CCSD(T) on r²SCAN+rVV10's paths was 67% too low, so all missed our mark. The highest step of one atom's removal didn't predict the measured activation energies of eight whole etches of Si and SiO₂, and missed our mark. Three of those, all by halogens or their atoms, had a stage for which no path to a stable product was found, and the other five were off by 0.8 eV on average (about 80%). RPBE has no dispersion term, so can put a state that dispersion binds, as it does a large adsorbed molecule, far too high. The methods' agreement is therefore also counted without it. A value “on a cluster” is a hybrid's on the slab, corrected to the named method on a cluster that is cut from it, and so isn't independent of that hybrid's."], "members": [{"member": "0, (*Ge)₂(*GeCl)GeCl, bond to *GeCl (a dimer bond)", "note": "Its own record lists a doubt. Here the adsorbed radical has already lost most of its spin, and so is chemically bound.", "r²SCAN+rVV10": -0.54, "HSE06-D3(BJ)": -0.38, "rev-vdW-DF2": -0.68, "RPBE": -0.37}, {"member": "2, (*Ge)GeCl₃, bond to *Ge (a back bond)", "note": "Its own record lists a doubt. Earlier steps left its group in a pit, and the value includes the relief of any strain there. Its layer is crowded, and the value includes that strain or its relief.", "r²SCAN+rVV10": -0.06, "CCSD(T) on a cluster": -0.01, "HSE06-D3(BJ)": -0.02, "rev-vdW-DF2": -0.06, "RPBE": 0.08, "ωB97M-V on a cluster": 0.03}], "agreement": {"margin": 0.03, "all methods but RPBE and CCSD(T) on a cluster and ωB97M-V on a cluster": {"on_each_member's_sign": {"agree": 1, "disagree": 0, "too_close_to_tell": 1}, "on_each_pair's_order": {"agree": 1, "disagree": 0}}, "all methods": {"on_each_member's_sign": {"agree": 1, "disagree": 1}, "on_each_pair's_order": {"agree": 1, "disagree": 0}}, "HSE06-D3(BJ) against r²SCAN+rVV10": {"on_each_member's_sign": {"agree": 1, "disagree": 0, "too_close_to_tell": 1}, "on_each_pair's_order": {"agree": 1, "disagree": 0}, "mean_difference": 0.1, "mean_absolute_difference_as_percent_of_the_mean_size": 33.3, "mean_absolute_difference_in_changes_between_members_as_percent_of_their_mean_size": 25.0}, "rev-vdW-DF2 against r²SCAN+rVV10": {"on_each_member's_sign": {"agree": 2, "disagree": 0}, "on_each_pair's_order": {"agree": 1, "disagree": 0}, "mean_difference": -0.07, "mean_absolute_difference_as_percent_of_the_mean_size": 23.3, "mean_absolute_difference_in_changes_between_members_as_percent_of_their_mean_size": 29.2}, "RPBE against r²SCAN+rVV10": {"on_each_member's_sign": {"agree": 1, "disagree": 1}, "on_each_pair's_order": {"agree": 1, "disagree": 0}, "mean_difference": 0.155, "mean_absolute_difference_as_percent_of_the_mean_size": 51.7, "mean_absolute_difference_in_changes_between_members_as_percent_of_their_mean_size": 6.3}}}]}